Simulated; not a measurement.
{"formula": "K3GaS3", "space_group": "C2/m", "property": "spin–orbit splittings at the band edges", "method": {"name": "r²SCAN with spin–orbit coupling", "program": "dft", "known_error": "In our tests on 11 semiconductors with no atom heavier than tellurium, r²SCAN's split-off energies were typically 5% under the measured ones (in Carrier and Wei, arXiv:cond-mat/0403409), while its gaps are usually too narrow, and its spin splittings have had only one test against measurement (Sakano et al., arXiv:1205.3005)."}, "notes": ["The bands, and so the gap, were made self-consistent with spin–orbit coupling, with no atom moved.", "The crystal has an inversion, which with time reversal keeps every level twofold, so no band's spins are split.", "Coordinates of k are in the reciprocal axes of the conventional cell.", "The remaining notes are on the crystal's structure and ground state.", "The gap in r²SCAN+rVV10 is typically 20 to 30% too narrow, by our tests."], "values": {"r²SCAN_gap_without_the_coupling_eV": 3.29, "r²SCAN_gap_with_the_coupling_eV": 3.29, "valence_top_at": "zone-boundary point k = (0, 1, 0)", "conduction_bottom_at": "Γ", "valence_spin_splitting_meV": 0, "valence_spin_splitting_coefficient_α_eV_Å": 0, "conduction_spin_splitting_meV": 0, "conduction_spin_splitting_coefficient_α_eV_Å": 0}, "structure": {"cell": {"a": 8.45, "b": 12.75, "c": 7.44, "beta": 101.64}, "sites": [["K", "4g", 0, 0.178, 0], ["K", "4h", 0, 0.246, 0.5], ["K", "4i", 0.3912, 0, 0.1463], ["Ga", "4i", 0.1708, 0, 0.6495], ["S", "4i", 0.1028, 0, 0.3272], ["S", "8j", 0.2046, 0.3545, 0.2263]], "relaxed_in": "r²SCAN+rVV10", "starting_structure": "a calculated one from the Alexandria database"}, "ground_state": {"method": "r²SCAN+rVV10", "program": "dft", "energy_above_hull_meV_per_atom": 0, "magnetic_order": "none"}, "notes_on_the_results": {"notes": ["Without the coupling, neither edge is a threefold level that lies clear of the other bands, so no split-off energy is given."]}, "run_times": {"this_property": ["r²SCAN single point (14 atoms, 3×3×3 k-mesh): 7 s on 4 vCPUs (Intel Xeon).", "r²SCAN single point (14 atoms, 5×5×5 k-mesh): 7 s on 16 vCPUs (Intel Xeon).", "r²SCAN single point with band energies (14 atoms, 3×3×3 k-mesh, bands at 76 k-points): 10 s on 16 vCPUs (Intel Xeon).", "r²SCAN single point with band energies, 2 runs (14 atoms, 3×3×3 k-mesh): 12 s (bands at 10 k-points) and 15 s (bands at 20 k-points) on 4 vCPUs (Intel Xeon).", "r²SCAN+SOC single point with band energies (14 atoms, 3×3×3 k-mesh, with a search for the band edges over many further k-points): 12 s on 16 vCPUs (Intel Xeon).", "Together these used 10 vCPU-minutes."]}}